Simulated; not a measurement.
{"formula": "Ta7Fe6", "space_group": "R-3m", "property": "phonon spectrum", "method": {"name": "harmonic phonons by finite displacements in r²SCAN", "program": "The DFT code for the forces and phonopy 4.13 for the interpolation, with our own scripts for the force constants and sums", "known_error": "In our tests on crystals that r²SCAN makes magnetic metals, the highest optical frequency at Γ, without any longitudinal shift, was typically 4% from the measured one and at worst 19% (12 crystals), but it gave a stable ferromagnet (hcp Co) a large imaginary mode in two programs."}, "notes": ["The force constants are from frozen waves at 4 distinct wavevectors, on a superlattice that is at least 9 Å across.", "The electrons are smeared by 0.15 eV, which weakens any anomaly that comes from the Fermi surface.", "On a superlattice under 10 Å across the displacements may be off by 5% or more, since it has few of the long waves on which they rest.", "The sums over the modes are given whether or not the crystal survives to each temperature, and leave out anharmonicity, thermal expansion, the electrons' part and the spins' part.", "The k-points can move a metal's low modes far: in our tests a denser mesh raised one by half in one metal, and made a large imaginary one real in another.", "An instability that the Fermi surface causes between the calculated wavevectors could be missed, as could a weak one to a uniform strain.", "The Debye temperature is that of a Debye spectrum with the same mean frequency, and can lie far from the usual one, which rests on the sound waves.", "The dispersion's lines are in the reciprocal axes of the conventional cell, and run from Γ up to the wave that doubles the primitive cell. A point with * is interpolated, which is least sure for the lowest branches, and can make a real mode imaginary. On a superlattice under 10 Å across, a low mode with * can be off by half or more, as one was in our test of HfVGe.", "Wavevectors q are in the reciprocal axes of the conventional cell.", "The values leave out spin–orbit coupling.", "The remaining notes are on the crystal's structure and ground state.", "r²SCAN can give a metal moments that are too large, or that the real one lacks, and can choose the wrong order."], "values": {"has_imaginary_modes": false, "highest_frequency_cm-1": 338, "optical_frequencies_at_gamma_cm-1": [69, 69, 93, 93, 105, 107, 113, 124, 124, 132, 140, 144, 144, 160, 160, 164, 164, 166, 166, 169, 169, 201, 211, 212, 224, 239, 239, 246, 246, 249, 283, 283, 286, 286, 331, 338], "frequencies_at_zone_boundary_cm-1": {"q = (0, 0, 3/2)": [41, 41, 42, 42, 82, 85, 103, 103, 104, 108, 122, 122, 124, 137, 144, 144, 160, 160, 164, 164, 166, 166, 170, 170, 205, 210, 212, 226, 238, 238, 245, 248, 248, 283, 283, 286, 286, 334, 335], "q = (1/2, 0, 1/2)": [82, 86, 90, 92, 100, 105, 105, 109, 113, 114, 115, 127, 128, 135, 136, 139, 147, 153, 158, 171, 172, 175, 202, 216, 221, 223, 225, 225, 229, 235, 236, 243, 252, 254, 256, 258, 270, 302, 306], "q = (0, 1/2, 1)": [83, 89, 91, 96, 98, 100, 101, 102, 107, 116, 121, 123, 131, 134, 139, 139, 147, 152, 157, 171, 171, 177, 200, 217, 218, 222, 224, 226, 231, 235, 237, 241, 250, 254, 259, 260, 268, 302, 305]}, "dispersion_cm-1": {"(ζ, 0, 0)": {"ζ = 0": [0, 0, 0, 69, 69, 93, 93, 105, 107, 113, 124, 124, 132, 140, 144, 144, 160, 160, 164, 164, 166, 166, 169, 169, 201, 211, 212, 224, 239, 239, 246, 246, 249, 283, 283, 286, 286, 331, 338], "ζ = 3/4*": [54, 60, 70, 82, 95, 101, 106, 107, 107, 112, 117, 124, 131, 132, 133, 137, 158, 159, 166, 166, 170, 173, 180, 185, 206, 212, 214, 226, 231, 238, 244, 246, 249, 269, 274, 279, 282, 318, 321], "ζ = 3/2": [83, 89, 91, 96, 98, 100, 101, 102, 107, 116, 121, 123, 131, 134, 139, 139, 147, 152, 157, 171, 171, 177, 200, 217, 218, 222, 224, 226, 231, 235, 237, 241, 250, 254, 259, 260, 268, 302, 305]}, "(ζ, ζ, 0)": {"ζ = 0": [0, 0, 0, 69, 69, 93, 93, 105, 107, 113, 124, 124, 132, 140, 144, 144, 160, 160, 164, 164, 166, 166, 169, 169, 201, 211, 212, 224, 239, 239, 246, 246, 249, 283, 283, 286, 286, 331, 338], "ζ = 1/3*": [88, 93, 93, 101, 102, 104, 106, 107, 111, 111, 117, 119, 128, 132, 139, 143, 145, 157, 160, 160, 188, 189, 205, 212, 212, 212, 212, 229, 229, 230, 242, 246, 246, 259, 259, 278, 281, 281, 287], "ζ = 1/2": [83, 89, 91, 96, 98, 100, 101, 102, 107, 116, 121, 123, 131, 134, 139, 139, 147, 152, 157, 171, 171, 177, 200, 217, 218, 222, 224, 226, 231, 235, 237, 241, 250, 254, 259, 260, 268, 302, 305]}, "(0, 0, ζ)": {"ζ = 0": [0, 0, 0, 69, 69, 93, 93, 105, 107, 113, 124, 124, 132, 140, 144, 144, 160, 160, 164, 164, 166, 166, 169, 169, 201, 211, 212, 224, 239, 239, 246, 246, 249, 283, 283, 286, 286, 331, 338], "ζ = 3/4*": [21, 21, 44, 59, 59, 99, 99, 105, 107, 108, 123, 123, 130, 136, 144, 144, 160, 160, 164, 164, 166, 166, 169, 169, 203, 211, 212, 225, 239, 239, 247, 247, 247, 283, 283, 286, 286, 332, 337], "ζ = 3/2": [41, 41, 42, 42, 82, 85, 103, 103, 104, 108, 122, 122, 124, 137, 144, 144, 160, 160, 164, 164, 166, 166, 170, 170, 205, 210, 212, 226, 238, 238, 245, 248, 248, 283, 283, 286, 286, 334, 335]}}, "density_of_states": {"bin_width_cm-1": 20, "percent_of_modes": [0, 0, 1, 3, 7, 16, 12, 7, 10, 3, 8, 10, 10, 6, 3, 3, 1]}, "mean_frequency_cm-1": 176, "mean_frequency_by_element_cm-1": {"Ta": 129, "Fe": 231}, "debye_temperature_of_the_mean_frequency_K": 338, "widest_gap_cm-1": 0, "zero_point_energy_meV_per_atom": 32.7, "vibrational_free_energy_meV_per_atom": {"50 K": 32, "100 K": 29, "200 K": 12, "298 K": -17, "600 K": -146, "1000 K": -377}, "vibrational_entropy_J_per_K_mol_atoms": {"50 K": 2.7, "100 K": 10.0, "200 K": 23.0, "298 K": 32.0, "600 K": 48.9, "1000 K": 61.5}, "isochoric_heat_capacity_J_per_K_mol_atoms": {"50 K": 6.3, "100 K": 15.1, "200 K": 21.6, "298 K": 23.3, "600 K": 24.5, "1000 K": 24.8}, "isochoric_specific_heat_at_298_K_J_per_g_K": 0.189, "mean_on_site_force_constant_N_per_m": {"Ta": 197, "Fe": 184}, "rms_displacement_along_one_axis_at_298_K_Å": {"Ta": 0.061, "Fe": 0.062}, "rms_displacement_along_one_axis_at_0_K_Å": {"Ta": 0.029, "Fe": 0.038}, "rms_displacement_by_axis_at_298_K_Å": {"Ta": {"c": 0.062, "perpendicular to c": 0.06}, "Fe": {"c": 0.063, "perpendicular to c": 0.061}}}, "structure": {"cell": {"a": 4.928, "c": 27.499}, "sites": [["Ta", "3a", 0, 0, 0], ["Ta", "6c", 0, 0, 0.1667], ["Ta", "6c", 0, 0, 0.3491], ["Ta", "6c", 0, 0, 0.4526], ["Fe", "18h", 0.1642, 0.8358, 0.7443]], "relaxed_in": "r²SCAN", "starting_structure": "a calculated one from the Materials Project"}, "ground_state": {"method": "r²SCAN", "program": "dft", "energy_above_hull_meV_per_atom": 0, "magnetic_order": "antiferromagnetic"}, "notes_on_the_results": {"notes": ["The zone's boundary is listed only where a wave doubles the cell. The softest mode there has 81% of its kinetic energy on Ta and 19% on Fe, and moves the atoms mostly perpendicular to c. Ta moves furthest.", "The spectrum has no gap wider than 6 cm⁻¹.", "The forces are those of its calculated antiferromagnetic order at 0 K."]}, "run_times": {"this_property": ["r²SCAN single point (13 atoms, 256 k-points, spin-polarised): 1.9 min on 4 vCPUs (Intel Xeon).", "r²SCAN single point, 44 runs (spin-polarised): from 61 s (13 atoms, 256 k-points) to 6.3 min (26 atoms, 128 k-points) on 16 vCPUs (Intel Xeon), summing to 2.3 h.", "phonopy, phonon spectrum and thermal properties from given force constants (13 atoms): 2 s on 4 vCPUs (Intel Xeon).", "phonopy, phonon density of states from given force constants (13 atoms): 1 s on 4 vCPUs (Intel Xeon).", "phonopy, phonon dispersion from given force constants (13 atoms): 1 s on 4 vCPUs (Intel Xeon).", "Together these used 36 vCPU-hours."]}}